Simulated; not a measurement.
{"formula": "Ca2NiPd3Sb4", "space_group": "P-4m2", "property": "Mössbauer parameters", "of": {"nucleus": "121Sb"}, "method": {"name": "r²SCAN", "program": "dft", "known_error": "In our tests its isomer shifts missed 16 measured ones by 0.5 mm/s on average, and its quadrupole couplings missed 83 measured ones of various elements, three of them Sb's, by 10% in the median."}, "notes": ["The parameters are for atoms at rest. Velocities are for the γ ray of 37.13 keV. The coupling is eQVzz, for the ground level's tabulated quadrupole moment Q of −543 mb (Stone, IAEA, INDC(NDS)-0833, 2021). A site's number counts its element's sites in the structure's order.", "The isomer shift is against InSb, from the density at the nucleus by a straight line that is fitted to the measured shifts of 16 sites. In our tests that line put InSb itself at +0.47 mm/s, and not at zero. How well it ranks similar crystals hasn't been tested.", "Spin–orbit coupling is left out, which can move the gradients at and beside Sb. In our tests it moved some heavy elements' by next to nothing, and Bi's in Bi₂Se₃ by over half."], "caution": "Some of these results are doubtful; see the notes after them.", "structure": {"cell": {"a": 4.501, "c": 10.881}, "sites": [["Ca", "2g", 0, 0.5, 0.2311], ["Ni", "1a", 0, 0, 0], ["Pd", "1b", 0.5, 0.5, 0], ["Pd", "2g", 0, 0.5, 0.6375], ["Sb", "1c", 0.5, 0.5, 0.5], ["Sb", "1d", 0, 0, 0.5], ["Sb", "2g", 0, 0.5, 0.8766]], "relaxed_in": "r²SCAN", "starting_structure": "a calculated one from the Alexandria database"}, "values": {"sites": {"Sb1": {"isomer_shift_mm_per_s": -1.04, "quadrupole_coupling_mm_per_s": 7.54, "Vzz_1e21_V_per_m2": -17.2, "asymmetry": 0, "Vzz_axis": "along c"}, "Sb2": {"isomer_shift_mm_per_s": -1.11, "quadrupole_coupling_mm_per_s": 7.95, "Vzz_1e21_V_per_m2": -18.1, "asymmetry": 0, "Vzz_axis": "along c"}, "Sb3": {"isomer_shift_mm_per_s": 1.87, "quadrupole_coupling_mm_per_s": 0.82, "Vzz_1e21_V_per_m2": -1.87, "asymmetry": 0.11, "Vzz_axis": "at right angles to c"}}, "mean_isomer_shift_mm_per_s": 0.4}, "ground_state": {"method": "r²SCAN", "program": "dft", "energy_above_hull_meV_per_atom": 72, "magnetic_order": "none"}, "notes_on_the_results": {"notes": ["At Sb3, a coarser mesh of k-points changes the quadrupole coupling by 0.04 mm/s.", "By Löwdin's projections, Sb1's valence shell holds 1.68 s and 3.43 p electrons, of which the p orbital along the axis of Vzz holds 1.33 electrons, and the two across it 1.05 each on average; Sb2's valence shell holds 1.69 s and 3.42 p electrons, of which the p orbital along the axis of Vzz holds 1.33 electrons, and the two across it 1.05 each on average; Sb3's valence shell holds 1.57 s and 3.79 p electrons, of which the p orbital along the axis of Vzz holds 1.30 electrons, and the two across it 1.25 each on average. These counts move charge from anions to cations, so they compare only between sites with like neighbours, and to about 0.03 electron. In our tests such counts followed large changes of a gradient, but not always those of about 10%. In a few test crystals an s electron was worth about −19 mm/s of shift, and a p electron +1."]}, "run_times": {"this_property": ["r²SCAN single point with electric field gradients (10 atoms, 1,800 k-points): 46 s on 16 vCPUs (Intel Xeon).", "r²SCAN single point with electric field gradients (10 atoms, 784 k-points): 92 s on 4 vCPUs (Intel Xeon).", "r²SCAN single point (10 atoms, 384 k-points): 86 s on 4 vCPUs (Intel Xeon).", "Together these used 24 vCPU-minutes."]}}